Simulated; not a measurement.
{"material": "amorphous Al₅₈Hf₄₂ oxide", "nominal_atomic_percent": {"Al": 21.4, "Hf": 15.5, "O": 63.1}, "how_its_cells_were_made": "The learned potential PET-MAD-S 1.6 cooled 6 melts of about 102 atoms (starting temperature 3900 to 4500 K) at 86 to 99 K/ps, with its pressure corrected to DFT's, to 45% of their starting temperature, and then to 300 K in a few ps. VASP, in r²SCAN+rVV10 without spin, then relaxed each glass's atoms and volume at 0 K. Springs kept the hot anions from pairing. So fast a quench leaves more disorder than a real glass has, and the composition may really crystallise or unmix.", "cell": "Number 1 of 6. One cell's values scatter about the glass's.", "atoms_in_the_cell": {"Al": 22, "Hf": 16, "O": 65}, "structure": {"method": "A learned potential's quench, last relaxed in r²SCAN+rVV10 by our DFT code.", "cubic_cell_side_angstrom": 10.558, "positions_angstrom": {"Al": [[1.04, 0.88, 7.01], [0.68, 0.88, 2.63], [5.5, 5.13, 3.7], [4.03, 5.22, 6.75], [2.72, 9.89, 9.25], [5.1, 0.6, 0.15], [0.5, 8.22, 3.04], [8.23, 1.29, 6.66], [10.36, 9.32, 9.83], [4.37, 8.13, 7.0], [8.68, 4.57, 6.35], [7.66, 8.35, 7.59], [9.31, 1.81, 9.56], [10.15, 6.68, 7.99], [8.2, 0.92, 1.25], [10.47, 6.42, 0.47], [6.57, 5.95, 8.16], [2.61, 9.24, 1.27], [1.91, 6.6, 5.39], [7.03, 0.06, 9.0], [5.96, 3.61, 5.99], [5.71, 2.44, 8.21]], "Hf": [[1.94, 3.31, 4.66], [8.45, 2.31, 3.86], [2.63, 5.95, 2.03], [6.07, 10.44, 5.43], [1.15, 3.31, 0.43], [4.23, 3.74, 0.14], [7.71, 7.65, 0.29], [10.34, 9.03, 6.09], [7.43, 4.24, 0.78], [1.21, 4.03, 7.94], [5.15, 2.31, 3.02], [8.13, 7.67, 4.04], [9.96, 5.03, 3.3], [4.52, 7.16, 9.94], [2.92, 10.06, 4.41], [5.39, 8.02, 2.56]], "O": [[4.51, 1.92, 1.13], [5.32, 0.86, 8.94], [1.93, 1.32, 3.89], [3.44, 6.91, 6.22], [3.67, 10.2, 0.16], [6.69, 6.38, 3.25], [0.08, 2.84, 9.18], [1.5, 10.14, 5.9], [0.38, 4.9, 1.4], [3.63, 5.6, 0.22], [4.22, 6.33, 3.16], [4.67, 5.79, 8.32], [6.83, 0.31, 0.27], [1.48, 9.22, 10.31], [9.7, 8.03, 0.24], [6.3, 8.83, 4.28], [7.01, 1.6, 2.48], [8.4, 4.0, 2.57], [3.68, 8.52, 8.6], [2.72, 3.86, 1.62], [5.26, 5.19, 5.47], [9.46, 0.98, 2.58], [5.62, 4.22, 1.86], [1.16, 7.25, 1.62], [0.54, 7.13, 6.42], [3.82, 3.52, 4.0], [7.97, 1.56, 8.47], [9.48, 0.24, 10.35], [4.58, 3.46, 7.21], [1.32, 2.54, 6.51], [8.53, 2.58, 0.38], [4.67, 0.87, 4.33], [8.31, 6.69, 8.15], [9.87, 0.45, 6.89], [6.37, 1.92, 6.58], [1.33, 9.77, 2.47], [5.74, 8.26, 0.55], [2.29, 4.8, 6.34], [9.88, 9.03, 4.13], [1.95, 0.57, 8.4], [8.75, 2.87, 5.87], [0.01, 3.14, 3.88], [8.81, 5.6, 4.91], [7.88, 0.67, 4.95], [1.87, 8.01, 4.25], [10.1, 4.9, 7.3], [1.12, 1.6, 1.14], [2.57, 3.53, 9.48], [3.92, 9.45, 2.76], [7.08, 10.11, 7.22], [6.43, 6.11, 10.01], [0.55, 5.94, 9.37], [6.47, 3.39, 4.27], [7.1, 4.53, 7.17], [6.01, 3.39, 9.75], [8.43, 8.26, 6.0], [9.71, 6.96, 2.89], [6.04, 7.6, 7.41], [4.24, 9.54, 5.97], [1.5, 5.36, 3.98], [10.15, 8.59, 8.2], [3.49, 7.7, 1.13], [7.59, 8.95, 9.28], [7.57, 8.45, 2.14], [8.68, 5.76, 0.52]]}}, "density": {"method": "The volume that VASP's r²SCAN+rVV10 gave after the learned potential's quench.", "known_error": "It was 4% from the measured density (root mean square) in 45 oxide glasses and dense films.", "g_per_cm3": 6.33}, "thermal_conductivity": {"method": "Calculated by the harmonic theory of Allen and Feldman, in r²SCAN+rVV10 without spin, by our plane-wave PAW DFT code. That relaxed the cell's atoms again at its volume, to 0.003 eV/Å, and found its force constants by perturbation theory, at 500 eV and Γ. They were interpolated to 4×4×4 wavevectors, with the long-ranged forces of the Born charges. A mode's diffusivity sums its couplings to the others by the heat flux, and we gave that sum's delta function a Gaussian's standard deviation of 1.3 meV, which is four spacings of the lower half of the modes. The modes have Bose–Einstein statistics, and the structure is frozen at every temperature. Anharmonicity, the long free paths of sound waves, any electrons' heat and a film's interfaces are left out.", "known_error": "It usually reads low, and it failed its check on films. For about 55 bulk oxide glasses at room temperature, it gave a median 0.8 of the measured value, and 0.65 to 1.1 for eight in ten. About a quarter of those were measured as diffusivities, which we multiplied by our own heat capacities. For 19 oxide and nitride films the median was 0.8 too, but that range was 0.5 to 1.6, and it predicted the changes between one laboratory's films no better than assuming none. In–Zn and In–Ga–Zn oxides read 0.45 to 0.75, and no oxide of Hf or Zr could be checked. Other temperatures are nearly unchecked, and the cold values can be much lower still, as Si₃N₄'s was at 100 K.", "at_300_k_w_per_m_k": 0.97, "along_x_y_and_z_at_300_k_w_per_m_k": [1.01, 0.934, 0.969], "by_temperature_w_per_m_k": {"100 K": 0.388, "150 K": 0.587, "200 K": 0.751, "250 K": 0.877, "300 K": 0.97, "400 K": 1.09, "500 K": 1.16, "600 K": 1.2}}, "dielectric_response": {"method": "Perturbation theory in r²SCAN+rVV10 by our DFT code, on a shifted 2×2×2 mesh, with the ions' part from the harmonic modes at Γ. One soft mode can dominate that part in a cell.", "known_error": "These weren't themselves checked against measurements. In 356 oxide cells both constants were a median 2% above those of a method in VASP, whose static constant erred by about 25% against measured oxides. That one was 1.6 to 1.8 times too high for five of nine films with much La or Zr, and only 0.4 to 0.6 of the four highest measured constants, those of Nb₂O₅, SrTa₂O₆, LaLuO₃ and a bismuth borate.", "electronic_dielectric_constant": 3.54, "static_dielectric_constant": 13.8, "mean_born_charges_e": {"Al": 2.94, "Hf": 4.68, "O": -2.15}}, "run_times": ["r²SCAN+rVV10 relaxation, perturbation theory with a field and Allen–Feldman sums in our DFT code (103 atoms): 593 s on 16 vCPUs (AMD EPYC)."]}